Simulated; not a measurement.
{"formula": "CoRuZnGa", "space_group": "I-4m2", "property": "optical response and colour of a metal", "method": {"name": "r²SCAN", "program": "dft", "known_error": "In our tests on 21 metals, its reflectance near 633 nm missed the measured one by 4 percentage points in the median, but by 19 to 28 in copper, TiN and AuAl₂, and in an earlier test by 38 in VN."}, "notes": ["The spectrum is that of independent particles, without local fields or spin–orbit coupling. The free electrons' damping isn't calculated, but taken as 0.1 eV. The transitions between bands are smeared by 0.1 eV, and their lifetimes, which would smooth peaks and dips, are left out.", "A reflectance is a flat surface's at normal incidence, and the colour is that of its mirror reflection in daylight. They and ε are means over polarisations. The film is free-standing and has that mean ε, and the sunlight is AM1.5G. The sphere is far smaller than the wavelength, and a value for a range is a mean over photon energy.", "These are the figures of the magnetic order that is given, and can change much with that order. The plasma energy and colour can be far off if the moments are false.", "The lowest plasmon is taken as the first energy at which ε₁ rises through zero with an ε₂ under 2, or under 5 if that zero is sharp. The strongest peak of energy loss can lie far higher. Over 8 eV ε₁ often grazes zero, so the plasmon can be many eV wide, and another zero could have counted. Its energy hasn't been tested against measurement.", "The remaining notes are on the crystal's structure and ground state.", "r²SCAN puts the magnetic metals Cr, Fe and Co too low in energy beside many of their compounds, so one that has been made can seem unstable, most of all where that element is among its competing phases.", "r²SCAN can give a metal moments that are too large, or that the real one lacks, and can choose the wrong order."], "structure": {"cell": {"a": 3.979, "c": 6.559}, "sites": [["Co", "2a", 0, 0, 0], ["Ru", "2b", 0, 0, 0.5], ["Zn", "2c", 0, 0.5, 0.25], ["Ga", "2d", 0, 0.5, 0.75]], "relaxed_in": "r²SCAN", "starting_structure": "a calculated one from the Alexandria database"}, "values": {"unscreened_plasma_energy_of_free_electrons_eV": 4.5, "least_unscreened_plasma_energy_over_polarisations_eV": 4.25, "polarisation_of_plasmon_and_onset": "none, as they are those of the mean ε", "lowest_plasmon_eV": 18.63, "interband_onset_eV": null, "reflectance_percent": {"450 nm": 47, "550 nm": 54, "633 nm": 60, "650 nm": 61}, "permittivity_at_633_nm": {"ε1": -5.6, "ε2": 19}, "interband_ε2": {"0.5 eV": 41, "0.75 eV": 35, "1 eV": 35, "1.25 eV": 32, "1.5 eV": 27, "2 eV": 18, "3 eV": 11, "5 eV": 7.2}, "plasmonic_quality_−ε1/ε2_at_633_nm": 0.3, "colour_CIELAB": {"L*": 79, "a*": 2, "b*": 7, "C*": 7}, "sunlight_absorbed_by_an_opaque_piece_percent": 41, "daylight_through_a_10_nm_film_percent": 28, "width_of_hyperbolic_range_eV": 0.0, "absorption_of_a_small_sphere_in_water_um2_per_um3": {"400 to 700 nm": 19, "700 to 1350 nm": 5.1}, "mean_interband_ε2_from_800_to_2500_nm": 33}, "ground_state": {"method": "r²SCAN", "program": "dft", "energy_above_hull_meV_per_atom": 111, "magnetic_order": "antiferromagnetic"}, "notes_on_the_results": {"notes": ["The free electrons' plasma energy is 4.50 eV (4.6 across c and 4.3 along c). The mean ε₁ first rises through zero at 3.74 eV, but with an ε₂ of 8.3 that is too damped to count as a plasmon. The lowest zero that is sharp, or has little loss, is the plasmon at 18.63 eV.", "Up to 8 eV, the mean ε₂ of the transitions between bands has a local peak of 11 at 7.2 eV. It is already over 1 at 0.3 eV, the lowest energy that is looked at, so no onset is given. A clear window, in which it stays under 1 just above the plasmon, is looked for only where the plasmon lies under 5 eV.", "At 633 nm, depending on the polarisation, it reflects 58% across c and 63% along c, a contrast of 6 points by the unrounded values.", "The absorption of a small sphere of it in water has no strong, clear peak between 0.5 and 5 eV, but rises to 43 μm² per μm³ by 5 eV. The sphere's plasmon needs ε₁ near −3.5 and a small ε₂.", "From 2.85 eV to 3.89 eV, ε₁ is negative for one polarisation and positive for another, and that is the widest of several such stretches. But to count as hyperbolic it has to be larger in size than ε₂ in both, and no such range is 0.05 eV wide. Within that stretch it comes nearest at 3.79 eV, where ε is 0.72 + 8.1i across c and −0.66 + 8.1i along c.", "The remaining notes are on the crystal's structure and ground state.", "The crystal's relaxation began in space group F-43m with 4 atoms in the primitive cell, and didn't keep that symmetry."]}, "run_times": {"this_property": ["r²SCAN single point with independent-particle optics (8 atoms, 810 k-points, 405-point k-mesh for the optics, 114 bands, k·p interpolation between the k-points, spin-polarised): 2.3 min on 4 vCPUs (Intel Xeon)."]}}